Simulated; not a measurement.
{"formula": "C9H9NO2", "space_group": "P-1", "property": "relaxed structure and formation energy", "method": {"name": "r²SCAN+rVV10", "program": "dft", "known_error": "On molecular and organic crystals with hydrogen in our tests, none with a Hubbard U, it put 14 formation energies 0.1 eV per atom below their measured enthalpies, and made volumes 5% too small, on average. Its competing phases and elements may have used any of our builds. Put on one zero, their energies agreed within 0.13 meV per atom in nine of ten, but about one magnetic run in fifty ended in another state."}, "notes": ["The hull is built from a list of measured and predicted phases of these elements, in the same method. Most of those were relaxed by a learned potential and then loosely by DFT, which in a few left the potential's cell as it was.", "The formation energy leaves out zero-point energy, which matters with so much hydrogen, and in our tests those of compounds rich in N–H bonds lay 0.06 to 0.19 eV per atom below their measured enthalpies.", "The cohesive energy is relative to free atoms, and not to free molecules.", "An organic compound can lie far above the hull and still keep, since its bonds change only over high barriers.", "The groups are judged by their atoms' distances, and leave out bonds to metals.", "A label such as C1 counts that element's sites, in the structure's order.", "The formation energy is relative to graphite, H₂ molecules, O₂ molecules and N₂ molecules.", "Our list of phases has no other structure of this formula, so none was compared.", "In a crystal of molecules, the gap in r²SCAN+rVV10 was typically 35 to 45% narrower than by G₀W₀ in our tests."], "values": {"formation_energy_eV_per_atom": -0.254, "energy_above_hull_meV_per_atom": 154, "cohesive_energy_eV_per_atom": 5.06, "band_gap_eV": 3.12, "gap_is_direct": false, "least_direct_gap_eV": 3.18, "density_g_per_cm3": 1.48, "volume_Å3_per_atom": 8.71, "magnetic_order": "none", "covalent_groups_of_non_metals_per_formula_unit": {"C9H9NO2": 1}, "dimensions_of_bonding": 0, "is_polar": false, "nearest_neighbours_Å": {"H–N": 1.01, "C–H": 1.08, "C–O": 1.23, "C–C": 1.38}, "neighbours": {"C1, C2, C4 and C6": "1 H at 1.08 Å and 2 C at 1.38 to 1.40 Å (C–C–C 120 to 121°)", "C3 and C5": "3 C at 1.39 to 1.49 Å", "C7": "3 H (2 at 1.09 and 1 at 1.10 Å) and 1 C at 1.50 Å", "C8": "1 O at 1.23 Å and 2 C at 1.49 and 1.50 Å", "C9": "1 O at 1.25 Å, 1 N at 1.34 Å and 1 C at 1.49 Å", "H1, H2, H3, H4, H5, H6 and H7": "1 C at 1.08 to 1.10 Å", "H8": "1 N at 1.03 Å, facing 1 O at 1.83 Å (N–H···O 176°)", "H9": "1 N at 1.01 Å, facing 1 O at 2.04 Å (N–H···O 165°)", "O1 and O2": "1 C at 1.23 to 1.25 Å", "N": "2 H at 1.01 and 1.03 Å (119° apart) and 1 C at 1.34 Å"}, "lowest_mixture_of_other_formulas": [{"formula": "C", "share_of_atoms": 0.405}, {"formula": "NH3·H2O", "space_group": "Pbca", "share_of_atoms": 0.333, "formation_energy_eV_per_atom": -0.675}, {"formula": "H2O", "space_group": "R-3", "share_of_atoms": 0.143, "formation_energy_eV_per_atom": -1.067, "structure_is_from": "the Materials Project"}, {"formula": "CH4", "space_group": "I-43m", "share_of_atoms": 0.119, "formation_energy_eV_per_atom": -0.258, "structure_is_from": "the Materials Project"}], "energy_above_that_mixture_meV_per_atom": 154}, "measured": ["Measured at 150 K: a = 7.388 Å, b = 8.038 Å, c = 8.308 Å, α = 61.13°, β = 80.95° and γ = 63.77° (Organometallics, 2015; COD 4085827). The relaxed volume is 5.4% smaller. In the measured cell, the relaxed fractional coordinates put every atom but H within 0.08 Å of its measured place, and every H within 0.23 Å. A measured place of H is often rough, above all where it was found with X-rays, which hardly see H and put it too near the atom that it is bonded to.", "Measured: volume 9.22 Å³/atom (150 K, diffraction).", "Measured: volume 9.20 Å³/atom (150 K, diffraction)."], "structure": {"cell": {"a": 7.114, "b": 7.891, "c": 8.151, "alpha": 61.98, "beta": 81.83, "gamma": 65.18}, "sites": [["C", "2i", 0.0221, 0.3952, 0.273], ["C", "2i", 0.066, 0.792, 0.3582], ["C", "2i", 0.1142, 0.0991, 0.5787], ["C", "2i", 0.1569, 0.196, 0.3927], ["C", "2i", 0.1591, 0.4964, 0.6642], ["C", "2i", 0.2018, 0.5913, 0.4782], ["C", "2i", 0.236, 0.797, 0.9088], ["C", "2i", 0.2615, 0.8826, 0.7033], ["C", "2i", 0.2994, 0.284, 0.8035], ["H", "2i", 0.0564, 0.4689, 0.1293], ["H", "2i", 0.1028, 0.8644, 0.215], ["H", "2i", 0.0813, 0.7967, 0.9401], ["H", "2i", 0.252, 0.8983, 0.9577], ["H", "2i", 0.2984, 0.1153, 0.3436], ["H", "2i", 0.3399, 0.512, 0.4236], ["H", "2i", 0.3533, 0.6382, 0.9823], ["H", "2i", 0.4337, 0.9709, 0.1549], ["H", "2i", 0.4996, 0.2159, 0.6103], ["O", "2i", 0.2586, 0.2159, 0.9703], ["O", "2i", 0.4015, 0.7793, 0.6392], ["N", "2i", 0.4679, 0.1715, 0.7459]], "relaxed_in": "r²SCAN+rVV10", "before_relaxation": {"source": "a measured one from the Crystallography Open Database", "space_group": "P-1", "cell": {"a": 7.388, "b": 8.038, "c": 8.308, "alpha": 61.13, "beta": 80.95, "gamma": 63.77}, "sites": [["C", "2i", 0.0211, 0.3941, 0.2761], ["C", "2i", 0.0619, 0.7954, 0.359], ["C", "2i", 0.1153, 0.0968, 0.5797], ["C", "2i", 0.1561, 0.1947, 0.3957], ["C", "2i", 0.1569, 0.499, 0.6628], ["C", "2i", 0.1975, 0.5941, 0.4788], ["C", "2i", 0.2369, 0.788, 0.9067], ["C", "2i", 0.2631, 0.8786, 0.7039], ["C", "2i", 0.2984, 0.2858, 0.8025], ["H", "2i", 0.0501, 0.4587, 0.151], ["H", "2i", 0.0907, 0.8599, 0.2338], ["H", "2i", 0.1016, 0.7908, 0.9288], ["H", "2i", 0.2529, 0.8711, 0.9547], ["H", "2i", 0.2775, 0.1238, 0.3525], ["H", "2i", 0.3175, 0.5217, 0.4352], ["H", "2i", 0.3391, 0.6429, 0.9693], ["H", "2i", 0.4537, 0.9486, 0.1796], ["H", "2i", 0.4854, 0.2227, 0.6262], ["O", "2i", 0.2605, 0.2181, 0.967], ["O", "2i", 0.4023, 0.7787, 0.64], ["N", "2i", 0.4635, 0.1737, 0.7458]]}}, "notes_on_the_results": {"notes": ["DFT reaches this structure both by itself and after a learned potential has taken the relaxation's first steps. No distortion of lower symmetry was looked for, except any that an order of spins or orbitals brings, so the crystal may be unstable against one.", "Its volume ends 5% smaller than in the measured structure from which it began. The calculation leaves out thermal and zero-point expansion.", "The strongest bonds, judged by their lengths, form separate C₉H₉O₂N groups, and the shortest contact between those is H–O at 1.83 Å. Between atoms other than H it is O–N at 2.85 Å.", "No moments survive from a start with parallel spins.", "The band gap is indirect, from the zone-boundary point k = (0.5, 0, 0) to the zone-boundary point k = (0, 0, 0.5). The least direct gap lies at a point near k = (0.56, 0.16, −0.13). Here k is in the reciprocal axes of the conventional cell."]}, "run_times": {"relaxation_and_ground_state": ["The learned potential PET-MAD, first guess at the structure, which DFT may not use (42 atoms): 48 s on 4 vCPUs (AMD EPYC).", "r²SCAN+rVV10 single point, 2 runs (42 atoms, 3×3×3 k-mesh, spin-polarised): 10 to 11 s each on 16 vCPUs (AMD EPYC).", "r²SCAN+rVV10 relaxation, 4 runs (42 atoms): from 11 s (36 k-points, 2 steps) to 25 s (3×3×3 k-mesh, 14 steps) on 16 vCPUs (AMD EPYC), summing to 73 s.", "r²SCAN+rVV10 single point with band energies, 3 runs (42 atoms, 36 k-points): from 9 s (bands at 15 k-points) to 18 s (bands at 125 k-points) on 16 vCPUs, summing to 39 s.", "Together these used 39 vCPU-minutes."]}}